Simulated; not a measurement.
{"formula": "Cs4La3SmSe8", "space_group": "R-3m", "property": "band gap", "method": {"name": "HSE06, without phonons or spin–orbit coupling", "program": "our DFT code", "known_error": "In our tests on six semiconductors with 4f electrons in the core, HSE06's gap was narrower than the measured one, mostly an edge of absorption, by 0.35 eV on average and by up to 0.6."}, "notes": ["Whether the gap is direct is left open, since the calculated cell is nearly 4 copies of a smaller one, whose bands it folds together.", "Real 4f levels can lie within the gap, and absorb light below it.", "The remaining notes are on the crystal's structure and ground state.", "Sm is calculated as trivalent, with its 4f electrons held in the core, so their moment and levels are left out. Its PAW file is pslibrary's, regenerated with an added f projector that was set by agreement with VASP.", "Sm's empty 4f level may really lie below the conduction band, and narrow the gap."], "structure": {"cell": {"a": 8.828, "c": 24.973}, "sites": [["Cs", "3a", 0, 0, 0], ["Cs", "9e", 0.5, 0, 0], ["La", "9d", 0.5, 0, 0.5], ["Sm", "3b", 0, 0, 0.5], ["Se", "6c", 0, 0, 0.2314], ["Se", "18h", 0.1633, 0.8367, 0.5639]], "relaxed_in": "r²SCAN+rVV10", "starting_structure": "a calculated one from the Alexandria database"}, "values": {"band_gap_eV": 2.8, "gap_type": null, "least_direct_gap_eV": null}, "ground_state": {"method": "r²SCAN+rVV10", "program": "our DFT code", "energy_above_hull_meV_per_atom": 3, "band_gap_eV": 2.35, "magnetic_order_without_4f_moments": "none"}, "run_times": {"this_property": ["Our DFT code, HSE06 single point with band energies (16 atoms, 16 k-points, bands at 2 k-points): 3.5 min on 16 vCPUs (Intel Xeon)."]}}